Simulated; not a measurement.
{"formula": "GeSiO4", "space_group": "P3_121", "property": "point defect", "of": {"defect": "Dy on Ge's site"}, "method": {"name": "r²SCAN supercell at one k-point, searched from several starting structures in PBEsol, corrected for its size, and set against HSE06's band edges, with the 4f electrons of Dy held in the core, as many as Dy³⁺ has", "program": "VASP 6.6.1, with our DFT code for the band edges and the permittivity, and pydefect 0.10.1 for the correction", "known_error": "This sort of defect wasn't checked systematically, but donors' levels deeper than 0.1 eV were 0.4 eV from measured ones on average, and anion vacancies' 0.6 eV; any level at which the 4f shell of Dy gains or loses an electron is missing, and so is any charge that needs one; formation energies were 0.5 eV off for Schottky and Frenkel pairs, nearly all in halides, and a like calculation of neutral oxygen vacancies was 0.8 eV off."}, "notes": ["Charges from +3 to −1 were calculated, in a supercell of 72 atoms whose images lie 9.9 Å apart. There, at one mean-value k-point, away from Γ, VASP relaxed 15 defect structures with PBEsol, and then, with r²SCAN, the best at each charge that the defect held. A relaxation stops, often at its first step in the second functional, once it is predicted to gain under 4 meV more in the first or 8 meV in the second, and that gain is counted. One that runs out of steps may have up to 50 meV left. The size correction (after Kumagai and Oba) uses a static permittivity of 5.1 to 5.3 by axis.", "The remaining notes are on the crystal's structure and ground state.", "The gap in r²SCAN is typically 20 to 30% too narrow, by our tests."], "caution": "Some of these results are doubtful; see the notes after them.", "structure": {"cell": {"a": 4.95, "c": 11.063}, "sites": [["Ge", "3a", 0.4577, 0, "1/3"], ["Si", "3b", 0.4588, 0, "5/6"], ["O", "6c", 0.1063, 0.7015, 0.2791], ["O", "6c", 0.1254, 0.7195, 0.7867]], "relaxed_in": "r²SCAN", "starting_structure": "an ordered model of a disordered alloy, made by putting other elements into a structure from the Materials Project or the Crystallography Open Database and relaxing it with the learned potential PET-OMat"}, "values": {"stable_charges": null, "transition_levels": null, "formation_energy_with_fermi_level_at_valence_band_top_eV": null, "formation_energy_with_fermi_level_in_mid_gap_eV": null}, "ground_state": {"method": "r²SCAN", "program": "our DFT code", "energy_above_hull_meV_per_atom": 41, "magnetic_order": "none"}, "notes_on_the_results": {"notes": ["The band edges are HSE06's, by our DFT code, 6.5 eV apart. Aligned by the mean electrostatic potential, HSE06's valence-band top lies 0.86 eV below r²SCAN's, and its conduction-band bottom 0.36 eV above r²SCAN's, whose gap is 5.28 eV with the supercell's settings. Unless it is said below, a deep level stays put while those edges move, so its depth changes by that edge's shift.", "The defect's levels aren't settled, since at a charge of +3 and +1 a run didn't finish or didn't settle.", "The study goes on without counting those runs of the defect, so none of the numbers below is settled. As the Fermi level rises through the gap, the defect's charge goes from +3 to +2, then 0, then −1. (+3/+2) lies 0.65 eV above the valence-band top and 5.85 eV below the conduction-band bottom. (+2/0) isn't settled: at a charge of +1, a state that holds its electron may be missing. (0/−1) lies 2.47 eV above the valence-band top and 4.04 eV below the conduction-band bottom: its hole traps itself on a single O (one with 1 Dy and 1 Si neighbours). That comes from the closed shell's own orbital, counted from the band edge, which avoids the self-interaction that spreads such a carrier. This level moves with that edge, so HSE06's shift is no part of its depth. A missing state could only deepen the acceptor level.", "At a charge of −1, it has 4 O at 2.11 Å, where Ge had 4 O at 1.74 Å. At a charge of +2, with one unpaired electron and 90% of the atoms' spin on two O, it has 5 O at 2.06 to 2.44 Å, where Ge had 4 O at 1.74 Å, and lies 1.9 Å off the site, and one O atom has moved 2.0 Å off its site. At a charge of +3, it has 5 O at 2.09 to 2.49 Å, where Ge had 4 O at 1.74 Å, and lies 2.1 Å off the site, and one O atom has moved 2.0 Å towards the defect's site. At a charge of 0 the defect has the trapped hole. 86% of its orbital is on one O. The O's bond to Si, of 1.58 Å, lengthens by 0.09 Å, and its bond to Dy, of 2.12 Å, lengthens by 0.36 Å. The angle between those two bonds opens from 124° to 137°.", "Formation energy, not settled: 2.46 eV with the Fermi level in mid-gap (0.88 eV at the valence-band top and −0.80 eV at the conduction-band bottom), under the conditions of growth that favour the defect most, with chemical potentials, counted from the elements at 0 K, of −8.70 eV for Dy and −3.25 eV for Ge, in equilibrium with O₂ gas at 1000 K and 1 bar, solid SiO₂ from the Materials Project and solid Dy₂Ge₂O₇ from the Materials Project. Where the energy is below zero, the defect would form until it had moved the Fermi level. These energies put the crystal 41 meV per atom above its competing phases of other formulas, so it is taken as level with them, which narrows the chemical potentials' range or fixes them.", "At a charge of 0 the defect can capture an electron from the conduction-band bottom, which frees 4.04 eV. Its luminescence isn't settled, since its levels aren't, so these numbers are only for information. The atoms then move, by 9.8 amu^½ Å in mass-weighted distance, and give 1.92 eV to phonons, so the emission peaks at 2.12 eV. Of that relaxation, 0.40 eV is the correction for the cell's size, mostly for the ions' polarisation beyond it. The motion and its forces are only those within the cell. By the forces that set off that motion, the phonons' mean energy is 60 meV, and so the Huang–Rhys factor is 32. That makes the band 0.80 eV wide at half its height in the cold, and 0.88 eV at 300 K. The two states' parabolas cross 0.58 eV up, which is the classical barrier to capture without light. Any error in HSE06's gap passes into these energies.", "At a charge of +3 and +1 at least one starting structure didn't settle, or rearranged the whole cell, and is left out. The 4f electrons of Dy are held in the core, so any band edge, level or trapping that they would bring is left out.", "These further numbers aren't settled. A state at a charge of +1 isn't counted, since this method can't put a further, loosely held hole on the same footing as the trapped first one. If it is counted, then by r²SCAN's own states, at +3, +2, +1, 0 and −1, without the trapped one, (+2/0) lies 1.19 eV above the valence-band top, and the metastable (+2/+1) lies 1.42 eV above the valence-band top.", "At a charge of +3 it has moved so far that it is really an interstitial beside a vacancy. This Dy has no valence electron left to give once the defect's charge is −1, so at +3 the further holes are on the host's atoms, some of which may have formed a new bond. Only the nearest neighbours are listed, so longer bonds may be left out."]}, "run_times": {"this_property": ["Our DFT code, r²SCAN single point (18 atoms, 50 k-points): 7 s on 4 vCPUs (AMD EPYC).", "Our DFT code, HSE06 single point with band energies (18 atoms, 36 k-points, bands at 1 k-point): 31 s on 16 vCPUs (AMD EPYC).", "Our DFT code, r²SCAN single point with band energies (18 atoms, 108 k-points, bands at 4 k-points): 14 s on 4 vCPUs (AMD EPYC).", "Our DFT code, r²SCAN DFPT Γ-point phonons, permittivity and Born charges with their ground state (18 atoms, 50 k-points, 50-point k-mesh for the density and further k-points of its own for the field's response): 34 s on 16 vCPUs (AMD EPYC).", "pydefect, finite-size charge corrections, 22 runs: 2 to 3 s each on 4 vCPUs (AMD EPYC), summing to 51 s.", "Its runs, timed or not, include those on the perfect crystal, and any on an element, but not those behind its hull of competing phases."]}}